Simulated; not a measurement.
{"property": "local vibrational modes of a defect", "host": "zinc-blende CdTe", "formula": "CdTe", "defect": "Na on a site of Cd paired with P on a site of Te", "symbol": "Na_Cd–P_Te", "charge": "-1", "space_group_of_the_host": "F-43m", "series": ["Local modes of P on a site of Te paired with another defect, in zinc-blende CdTe", "Local modes of Na_Cd–P_Te in zinc-blende CdTe, by charge", "Local modes of Na_Cd–P_Te(-1) across hosts"], "method": "Every value is calculated by DFT, and not measured, in the plane-wave PAW program VASP 6.6.1, and is in the meta-GGA r²SCAN unless it's under another method's name. The cell has 64 sites, on the lattice of r²SCAN in our DFT code, with a shifted 2×2×2 k-mesh, a cutoff of 500 eV and the PAW files Cd_GW, Na_pv, P_GW and Te_GW. Its charge has a uniform background, and its forces no correction for that. Each run began with a rough one in PBEsol, from neutral atoms, whose mismatch in charge can set off a BRMIX warning there. The form and spin that it starts from were the lowest at this charge in HSE06, in a search of many sites, shapes and spins in our DFT code, on an earlier build, in which this charge is stable for some Fermi levels. That leaves out states whose carrier spreads into the host's bands. Such a search misses a lower form in about 4% of cases. r²SCAN relaxed that start, and moved each light atom (P#2 and Na#1) by ±0.02 Å along three axes. The other force constants began as the perfect supercell's in r²SCAN, with guessed springs for new bonds. Those that a local mode needs were then calculated, by further moves along it, until at least 95% of it lay along calculated moves. That analysis is by our own code. To compare methods, r²SCAN, the screened hybrid HSE06 and the GGAs PBEsol and RPBE were each set to relax the defect in a cell of 64 sites with one k-point, and to move it there along the highest of those modes, up to three (only the highest of a degenerate set), allowing for a small change in their shape. All keep that one lattice. Each method's own would change its values. There is no dispersion term, spin–orbit coupling, temperature or zero-point expansion of the lattice.", "lab_check": "For modes of heavier atoms, r²SCAN passed a check against 45 measured lines in semiconductors, with none in an oxide. It found no mode for one. Its harmonic values of the rest were 2.0% off on average and 9% at worst, and its changes between defects in one host were 8% off, with the right sign in 269 of the 270 that were over 3%. HSE06 was about 2% off, and PBEsol and RPBE 3 to 4% too low. Over both H and heavier atoms, 45 isotope shifts were 4.6% off. Most of the measured lines were read in abstracts, reviews and tables, and no mode in a gap of the host's bands was among them.", "known_error": "No larger cell was tried in this host. In silicon, a cell of this size with this k-mesh mostly gave wavenumbers up to 3% lower than one of 216 sites, and another structure for H beside Pt or Ag. Harder PAW files at 950 eV changed 115 defects' modes by 0.5% on average and 7% at most. Moving every atom changed three defects' by at most 0.2%. A mode near a band's edge can count as local in one cell and not in another, and one can be missed if it's weakly localised, above all in a gap, or if it lies mostly on a displaced neighbour. Under 1,000 cm⁻¹ HSE06's values, which come from its forces, are now and then rough. ", "definitions": "A local mode here lies outside the perfect crystal's phonon bands (over 1% above their top, or in a gap and 2.5% clear of them), and has at least 30% of its kinetic energy on the light atoms and their neighbours. The defect's other atoms may have modes of their own, which are given apart, and only where they were calculated and lie over 2% above the bands. The point group is that of the atoms within about 3 Å of the defect, to 0.05 Å. Modes that it makes degenerate are given as one, at their mean, since the cell's shape and its k-points can split them, and can lower the point group too. Wavenumbers are harmonic unless they're called anharmonic, and are for each element's commonest isotope. Whether a mode shows in infrared absorption or Raman scattering isn't calculated. A light atom's force constants and own wavenumbers are with every other atom held, along its three principal axes, and aren't lines of a spectrum. Its quartiles are those of the wavenumbers among which its kinetic energy along that axis is shared once all atoms move. Inside the host's bands these are rough, since they rest mostly on the perfect crystal's force constants, and are no sharp lines. A small v is a vacancy.", "structure_in_r²SCAN": {"shape": "One Na lies 0.46 Å from a 4-fold site of Cd, with 1 P at 2.88 Å and 3 Te at 3.01 Å. One P lies 0.50 Å from a 4-fold site of Te, with 3 Cd at 2.54 Å and 1 Na at 2.88 Å. Those two atoms are 2.88 Å apart.", "point_group": "C3v", "atoms_Å": {"Na#1": "0.000 0.000 0.000", "P#2": "-1.662 -1.662 1.662", "Cd#3": "0.151 -2.917 2.917", "Cd#4": "-2.917 -2.917 -0.151", "Cd#5": "-2.917 0.151 2.917", "Te#6": "1.892 1.891 1.381", "Te#7": "-1.381 1.891 -1.891", "Te#8": "1.891 -1.381 -1.892"}, "largest_force_left_eV/Å": 0.002}, "electrons_in_r²SCAN": {"net_spin_μB": 1, "moments_in_the_atoms'_spheres_μB": {"P#2": 0.38}, "least_gap_within_one_spin_at_the_k_point_eV": 0.67, "energies_of_other_net_spins_above_it_unrelaxed_with_64_sites_and_one_k_point_eV": {"3 μB": 2.01}}, "top_of_the_host's_phonon_bands_in_r²SCAN": "158 cm⁻¹, from the force constants of a perfect cell of 216 sites. Those lack the long-range field of the longest longitudinal optical waves, which may lie higher, or in a gap. Without that field a gap among the optical bands can also close, and a mode in it then isn't listed.", "local_modes": [{"r²SCAN_wavenumber_cm⁻¹": 290, "degeneracy": 2, "split_in_this_cell_into_cm⁻¹": [290, 290], "lies": "83% above the host's phonon bands", "shares_of_its_kinetic_energy": {"P#2": 0.88, "Cd#3": 0.04, "Cd#4": 0.04, "Cd#5": 0.04}, "by_method_with_64_sites_and_one_k_point_cm⁻¹": {"r²SCAN": 291, "HSE06": 290, "PBEsol": 291, "RPBE": 296}, "methods'_range_as_%_of_their_mean": 2.0}, {"r²SCAN_wavenumber_cm⁻¹": 202, "degeneracy": 1, "lies": "28% above the host's phonon bands", "motion": "It's shared by Na#1 and P#2.", "shares_of_its_kinetic_energy": {"P#2": 0.5, "Na#1": 0.44}, "moves_for_a_longest_of_1": {"Na#1": "0.58 0.57 -0.58", "P#2": "-0.53 -0.53 0.53", "Cd#3": "-0.04 0.03 -0.03", "Cd#4": "0.03 0.03 0.04", "Cd#5": "0.03 -0.04 -0.03"}, "changes_of_bonds_with_those_moves": {"P#2–Cd#3": -0.2, "P#2–Cd#5": -0.2, "P#2–Cd#4": -0.2, "Na#1–P#2": 1.91, "Na#1–Te#7": -0.5, "Na#1–Te#6": -0.51, "Na#1–Te#8": -0.52}, "direction_of_P#2's_move": "0° from a ⟨111⟩ direction", "by_method_with_64_sites_and_one_k_point_cm⁻¹": {"r²SCAN": 208, "HSE06": 198, "PBEsol": 199, "RPBE": 229}, "methods'_range_as_%_of_their_mean": 14.7}, {"r²SCAN_wavenumber_cm⁻¹": 169, "degeneracy": 2, "split_in_this_cell_into_cm⁻¹": [169, 169], "lies": "7% above the host's phonon bands", "shares_of_its_kinetic_energy": {"Na#1": 0.77, "Te#6": 0.07, "Te#7": 0.07, "Te#8": 0.07}, "by_method_with_64_sites_and_one_k_point_cm⁻¹": {"r²SCAN": 171, "HSE06": 168, "PBEsol": 155, "RPBE": 169}, "methods'_range_as_%_of_their_mean": 10.0}], "light_atoms_in_r²SCAN": [{"atom": "P#2", "neighbours_Å": {"Cd#3": 2.537, "Cd#5": 2.537, "Cd#4": 2.537, "Na#1": 2.879}, "principal_axes": [{"axis": "0.81 -0.36 0.45", "force_constant_eV/Å²": 8.51, "own_wavenumber_cm⁻¹": 273, "quartiles_cm⁻¹": [290, 290, 290]}, {"axis": "0.05 -0.73 -0.68", "force_constant_eV/Å²": 8.51, "own_wavenumber_cm⁻¹": 273, "quartiles_cm⁻¹": [290, 290, 290]}, {"axis": "-0.58 -0.58 0.58", "force_constant_eV/Å²": 3.14, "own_wavenumber_cm⁻¹": 166, "quartiles_cm⁻¹": [120, 160, 200]}]}, {"atom": "Na#1", "neighbours_Å": {"P#2": 2.879, "Te#7": 3.01, "Te#6": 3.01, "Te#8": 3.01}, "principal_axes": [{"axis": "-0.59 -0.56 0.58", "force_constant_eV/Å²": 2.28, "own_wavenumber_cm⁻¹": 164, "quartiles_cm⁻¹": [130, 160, 200]}, {"axis": "-0.32 0.82 0.47", "force_constant_eV/Å²": 2.03, "own_wavenumber_cm⁻¹": 155, "quartiles_cm⁻¹": [170, 170, 170]}, {"axis": "-0.75 0.09 -0.66", "force_constant_eV/Å²": 2.02, "own_wavenumber_cm⁻¹": 155, "quartiles_cm⁻¹": [170, 170, 170]}]}], "bonds_by_method_with_64_sites_and_one_k_point_Å": {"mean from P#2 to Cd#3, Cd#5 and Cd#4": {"r²SCAN": 2.535, "HSE06": 2.548, "PBEsol": 2.519, "RPBE": 2.529}, "Na#1–P#2": {"r²SCAN": 2.873, "HSE06": 2.914, "PBEsol": 2.88, "RPBE": 2.793}}, "host_crystal": {"primitive_cell_Å": ["3.2787 -3.2787 0.0000", "-3.2787 0.0000 -3.2787", "3.2787 3.2787 0.0000"], "supercell_matrices": {"64 sites": [[-2, -4, -2], [-2, 0, 2], [-2, 0, -2]]}}, "run_times": ["r²SCAN relaxation, force constants and local modes, in VASP, in the small cell, on a 2×2×2 k-mesh (64 atoms): 34,139 s on 32 vCPUs (AMD EPYC).", "r²SCAN relaxation and displacements, in VASP, in the small cell (64 atoms): 2,644 s on 32 vCPUs (AMD EPYC).", "HSE06 relaxation and displacements, in VASP, in the small cell (64 atoms): 12,253 s on 32 vCPUs (AMD EPYC).", "PBEsol relaxation and displacements, in VASP, in the small cell (64 atoms): 686 s on 32 vCPUs (Intel Xeon).", "RPBE relaxation and displacements, in VASP, in the small cell (64 atoms): 824 s on 32 vCPUs (Intel Xeon).", "r²SCAN single point at another spin, in VASP, in the small cell (64 atoms): 205 s on 32 vCPUs (Intel Xeon)."]}